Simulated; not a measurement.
{"series": "A radical breaks one of a surface atom's bonds (the etchant: F; the surface: amorphous SiO₂ with 4.1 F per nm²; the site: 2; the atom's end groups at first: F₂; the atom that the radical attacks: the reacting one; the kind of bond: one to the solid; the earlier steps' gas: HF)", "what_changes": "the number of earlier steps on that atom", "about": "These values are gathered from the members' own records, and the series may have further members that aren't given here. A pair of members is compared in the methods that have both. The methods disagree on it if two put it in opposite orders, each by more than any stated margin, and it's otherwise too close to tell if one is within that margin. Signs are counted likewise. A percentage is null where the mean size is within the margin. Agreement between methods doesn't show that they're right.", "quantities": [{"quantity": "the barrier from the lowest earlier minimum on the surface to the saddle, in eV", "methods_and_checks": ["Plane-wave PAW DFT on slabs in the DFT code, with no zero-point terms. A learned potential proposed the structures, r²SCAN+rVV10 converged them, and any other method is a single point on those. For five abstractions of H from silanes and germane by H or Br atoms in the gas, whose measured activation energies are 0.03 to 0.22 eV, r²SCAN+rVV10 and HSE06-D3(BJ) gave no barrier, and CCSD(T) on r²SCAN+rVV10's paths was 67% too low, so all missed our mark. The highest step of one atom's removal didn't predict the measured activation energies of eight whole etches of Si and SiO₂, and missed our mark. Three of those, all by halogens or their atoms, had a stage for which no path to a stable product was found, and the other five were off by 0.8 eV on average (about 80%). RPBE has no dispersion term, so can put a state that dispersion binds, as it does a large adsorbed molecule, far too high. The methods' agreement is therefore also counted without it. A value “on a cluster” is a hybrid's on the slab, corrected to the named method on a cluster that is cut from it, and so isn't independent of that hybrid's."], "members": [{"member": "0, (*O)₂SiF₂, bond to *O (a back bond)", "note": "Its own record lists a doubt. Its path was found by leading the etchant in along one line, and a free one may react elsewhere first.", "r²SCAN+rVV10": 0.08, "HSE06-D3(BJ)": 0.18, "rev-vdW-DF2": 0.2, "RPBE": 0.19, "ωB97M-V on a cluster": 0.22}, {"member": "1, (*O)SiF₃, bond to *O (a back bond)", "note": "Its own record lists a doubt. It counts from an adsorbed form off the path, and 0.08 eV of it in r²SCAN+rVV10 is only the rise from there to the path's start. Its path was found by leading the etchant in along one line, and a free one may react elsewhere first.", "r²SCAN+rVV10": 0.08, "CCSD(T) on a cluster": 0.37, "HSE06-D3(BJ)": 0.1, "rev-vdW-DF2": 0.05, "RPBE": 0.03, "ωB97M-V on a cluster": 0.14}], "agreement": {"margin": 0.03, "all methods but RPBE and ωB97M-V on a cluster and CCSD(T) on a cluster": {"on_each_member's_sign": {"agree": 2, "disagree": 0}, "on_each_pair's_order": {"agree": 0, "disagree": 0, "too_close_to_tell": 1}}, "all methods": {"on_each_member's_sign": {"agree": 1, "disagree": 0, "too_close_to_tell": 1}, "on_each_pair's_order": {"agree": 0, "disagree": 0, "too_close_to_tell": 1}}, "HSE06-D3(BJ) against r²SCAN+rVV10": {"on_each_member's_sign": {"agree": 2, "disagree": 0}, "on_each_pair's_order": {"agree": 0, "disagree": 0, "too_close_to_tell": 1}, "mean_difference": 0.06, "mean_absolute_difference_as_percent_of_the_mean_size": 75.0, "mean_absolute_difference_in_changes_between_members_as_percent_of_their_mean_size": null}, "rev-vdW-DF2 against r²SCAN+rVV10": {"on_each_member's_sign": {"agree": 2, "disagree": 0}, "on_each_pair's_order": {"agree": 0, "disagree": 0, "too_close_to_tell": 1}, "mean_difference": 0.045, "mean_absolute_difference_as_percent_of_the_mean_size": 93.8, "mean_absolute_difference_in_changes_between_members_as_percent_of_their_mean_size": null}, "RPBE against r²SCAN+rVV10": {"on_each_member's_sign": {"agree": 1, "disagree": 0, "too_close_to_tell": 1}, "on_each_pair's_order": {"agree": 0, "disagree": 0, "too_close_to_tell": 1}, "mean_difference": 0.03, "mean_absolute_difference_as_percent_of_the_mean_size": 100.0, "mean_absolute_difference_in_changes_between_members_as_percent_of_their_mean_size": null}, "ωB97M-V on a cluster against r²SCAN+rVV10": {"on_each_member's_sign": {"agree": 2, "disagree": 0}, "on_each_pair's_order": {"agree": 0, "disagree": 0, "too_close_to_tell": 1}, "mean_difference": 0.1, "mean_absolute_difference_as_percent_of_the_mean_size": 125.0, "mean_absolute_difference_in_changes_between_members_as_percent_of_their_mean_size": null}}}, {"quantity": "the largest rise on the whole way from the reactants to the products, any desorption included, in eV", "methods_and_checks": ["Plane-wave PAW DFT on slabs in the DFT code, with no zero-point terms. A learned potential proposed the structures, r²SCAN+rVV10 converged them, and any other method is a single point on those. For five abstractions of H from silanes and germane by H or Br atoms in the gas, whose measured activation energies are 0.03 to 0.22 eV, r²SCAN+rVV10 and HSE06-D3(BJ) gave no barrier, and CCSD(T) on r²SCAN+rVV10's paths was 67% too low, so all missed our mark. The highest step of one atom's removal didn't predict the measured activation energies of eight whole etches of Si and SiO₂, and missed our mark. Three of those, all by halogens or their atoms, had a stage for which no path to a stable product was found, and the other five were off by 0.8 eV on average (about 80%). RPBE has no dispersion term, so can put a state that dispersion binds, as it does a large adsorbed molecule, far too high. The methods' agreement is therefore also counted without it. A value “on a cluster” is a hybrid's on the slab, corrected to the named method on a cluster that is cut from it, and so isn't independent of that hybrid's."], "members": [{"member": "0, (*O)₂SiF₂, bond to *O (a back bond)", "note": "Its own record lists a doubt. Its path was found by leading the etchant in along one line, and a free one may react elsewhere first.", "r²SCAN+rVV10": 0.08, "HSE06-D3(BJ)": 0.18, "rev-vdW-DF2": 0.2, "RPBE": 0.19, "ωB97M-V on a cluster": 0.22}, {"member": "1, (*O)SiF₃, bond to *O (a back bond)", "note": "Its own record lists a doubt. Its path was found by leading the etchant in along one line, and a free one may react elsewhere first.", "r²SCAN+rVV10": 0.28, "CCSD(T) on a cluster": 0.37, "HSE06-D3(BJ)": 0.25, "rev-vdW-DF2": 0.15, "RPBE": 0.03, "ωB97M-V on a cluster": 0.29}], "agreement": {"margin": 0.03, "all methods but RPBE and ωB97M-V on a cluster and CCSD(T) on a cluster": {"on_each_member's_sign": {"agree": 2, "disagree": 0}, "on_each_pair's_order": {"agree": 0, "disagree": 1}}, "all methods": {"on_each_member's_sign": {"agree": 1, "disagree": 0, "too_close_to_tell": 1}, "on_each_pair's_order": {"agree": 0, "disagree": 1}}, "HSE06-D3(BJ) against r²SCAN+rVV10": {"on_each_member's_sign": {"agree": 2, "disagree": 0}, "on_each_pair's_order": {"agree": 1, "disagree": 0}, "mean_difference": 0.035, "mean_absolute_difference_as_percent_of_the_mean_size": 36.1, "mean_absolute_difference_in_changes_between_members_as_percent_of_their_mean_size": 65.0}, "rev-vdW-DF2 against r²SCAN+rVV10": {"on_each_member's_sign": {"agree": 2, "disagree": 0}, "on_each_pair's_order": {"agree": 0, "disagree": 1}, "mean_difference": -0.005, "mean_absolute_difference_as_percent_of_the_mean_size": 69.4, "mean_absolute_difference_in_changes_between_members_as_percent_of_their_mean_size": 125.0}, "RPBE against r²SCAN+rVV10": {"on_each_member's_sign": {"agree": 1, "disagree": 0, "too_close_to_tell": 1}, "on_each_pair's_order": {"agree": 0, "disagree": 1}, "mean_difference": -0.07, "mean_absolute_difference_as_percent_of_the_mean_size": 100.0, "mean_absolute_difference_in_changes_between_members_as_percent_of_their_mean_size": 180.0}, "ωB97M-V on a cluster against r²SCAN+rVV10": {"on_each_member's_sign": {"agree": 2, "disagree": 0}, "on_each_pair's_order": {"agree": 1, "disagree": 0}, "mean_difference": 0.075, "mean_absolute_difference_as_percent_of_the_mean_size": 41.7, "mean_absolute_difference_in_changes_between_members_as_percent_of_their_mean_size": 65.0}}}, {"quantity": "the saddle's energy from the gas, in eV", "methods_and_checks": ["Plane-wave PAW DFT on slabs in the DFT code, with no zero-point terms. A learned potential proposed the structures, r²SCAN+rVV10 converged them, and any other method is a single point on those. For five abstractions of H from silanes and germane by H or Br atoms in the gas, whose measured activation energies are 0.03 to 0.22 eV, r²SCAN+rVV10 and HSE06-D3(BJ) gave no barrier, and CCSD(T) on r²SCAN+rVV10's paths was 67% too low, so all missed our mark. The highest step of one atom's removal didn't predict the measured activation energies of eight whole etches of Si and SiO₂, and missed our mark. Three of those, all by halogens or their atoms, had a stage for which no path to a stable product was found, and the other five were off by 0.8 eV on average (about 80%). RPBE has no dispersion term, so can put a state that dispersion binds, as it does a large adsorbed molecule, far too high. The methods' agreement is therefore also counted without it. A value “on a cluster” is a hybrid's on the slab, corrected to the named method on a cluster that is cut from it, and so isn't independent of that hybrid's."], "members": [{"member": "0, (*O)₂SiF₂, bond to *O (a back bond)", "note": "Its own record lists a doubt. Its path was found by leading the etchant in along one line, and a free one may react elsewhere first.", "r²SCAN+rVV10": -0.35, "HSE06-D3(BJ)": 0.02, "rev-vdW-DF2": -0.6, "RPBE": -0.21, "ωB97M-V on a cluster": 0.11}, {"member": "1, (*O)SiF₃, bond to *O (a back bond)", "note": "Its own record lists a doubt. Its path was found by leading the etchant in along one line, and a free one may react elsewhere first.", "r²SCAN+rVV10": -0.29, "CCSD(T) on a cluster": 0.25, "HSE06-D3(BJ)": -0.02, "rev-vdW-DF2": -0.48, "RPBE": -0.16, "ωB97M-V on a cluster": 0.03}], "agreement": {"margin": 0.03, "all methods but RPBE and ωB97M-V on a cluster and CCSD(T) on a cluster": {"on_each_member's_sign": {"agree": 0, "disagree": 0, "too_close_to_tell": 2}, "on_each_pair's_order": {"agree": 0, "disagree": 1}}, "all methods": {"on_each_member's_sign": {"agree": 0, "disagree": 2}, "on_each_pair's_order": {"agree": 0, "disagree": 1}}, "HSE06-D3(BJ) against r²SCAN+rVV10": {"on_each_member's_sign": {"agree": 0, "disagree": 0, "too_close_to_tell": 2}, "on_each_pair's_order": {"agree": 0, "disagree": 1}, "mean_difference": 0.32, "mean_absolute_difference_as_percent_of_the_mean_size": 100.0, "mean_absolute_difference_in_changes_between_members_as_percent_of_their_mean_size": 166.7}, "rev-vdW-DF2 against r²SCAN+rVV10": {"on_each_member's_sign": {"agree": 2, "disagree": 0}, "on_each_pair's_order": {"agree": 1, "disagree": 0}, "mean_difference": -0.22, "mean_absolute_difference_as_percent_of_the_mean_size": 68.8, "mean_absolute_difference_in_changes_between_members_as_percent_of_their_mean_size": 100.0}, "RPBE against r²SCAN+rVV10": {"on_each_member's_sign": {"agree": 2, "disagree": 0}, "on_each_pair's_order": {"agree": 1, "disagree": 0}, "mean_difference": 0.135, "mean_absolute_difference_as_percent_of_the_mean_size": 42.2, "mean_absolute_difference_in_changes_between_members_as_percent_of_their_mean_size": 16.7}, "ωB97M-V on a cluster against r²SCAN+rVV10": {"on_each_member's_sign": {"agree": 0, "disagree": 1, "too_close_to_tell": 1}, "on_each_pair's_order": {"agree": 0, "disagree": 1}, "mean_difference": 0.39, "mean_absolute_difference_as_percent_of_the_mean_size": 121.9, "mean_absolute_difference_in_changes_between_members_as_percent_of_their_mean_size": 233.3}}}, {"quantity": "the adsorption energy, in eV", "methods_and_checks": ["Plane-wave PAW DFT on slabs in the DFT code, with no zero-point terms. A learned potential proposed the structures, r²SCAN+rVV10 converged them, and any other method is a single point on those. For five abstractions of H from silanes and germane by H or Br atoms in the gas, whose measured activation energies are 0.03 to 0.22 eV, r²SCAN+rVV10 and HSE06-D3(BJ) gave no barrier, and CCSD(T) on r²SCAN+rVV10's paths was 67% too low, so all missed our mark. The highest step of one atom's removal didn't predict the measured activation energies of eight whole etches of Si and SiO₂, and missed our mark. Three of those, all by halogens or their atoms, had a stage for which no path to a stable product was found, and the other five were off by 0.8 eV on average (about 80%). RPBE has no dispersion term, so can put a state that dispersion binds, as it does a large adsorbed molecule, far too high. The methods' agreement is therefore also counted without it. A value “on a cluster” is a hybrid's on the slab, corrected to the named method on a cluster that is cut from it, and so isn't independent of that hybrid's."], "members": [{"member": "0, (*O)₂SiF₂, bond to *O (a back bond)", "note": "Its own record lists a doubt.", "r²SCAN+rVV10": -0.43, "CCSD(T) on a cluster": 0.05, "HSE06-D3(BJ)": -0.16, "rev-vdW-DF2": -0.56, "RPBE": -0.18, "ωB97M-V on a cluster": -0.11}, {"member": "1, (*O)SiF₃, bond to *O (a back bond)", "note": "Its own record lists a doubt.", "r²SCAN+rVV10": -0.37, "CCSD(T) on a cluster": -0.11, "HSE06-D3(BJ)": -0.12, "rev-vdW-DF2": -0.53, "RPBE": -0.19, "ωB97M-V on a cluster": -0.12}], "agreement": {"margin": 0.03, "all methods but CCSD(T) on a cluster and RPBE and ωB97M-V on a cluster": {"on_each_member's_sign": {"agree": 2, "disagree": 0}, "on_each_pair's_order": {"agree": 0, "disagree": 0, "too_close_to_tell": 1}}, "all methods": {"on_each_member's_sign": {"agree": 1, "disagree": 1}, "on_each_pair's_order": {"agree": 0, "disagree": 1}}, "HSE06-D3(BJ) against r²SCAN+rVV10": {"on_each_member's_sign": {"agree": 2, "disagree": 0}, "on_each_pair's_order": {"agree": 1, "disagree": 0}, "mean_difference": 0.26, "mean_absolute_difference_as_percent_of_the_mean_size": 65.0, "mean_absolute_difference_in_changes_between_members_as_percent_of_their_mean_size": 33.3}, "rev-vdW-DF2 against r²SCAN+rVV10": {"on_each_member's_sign": {"agree": 2, "disagree": 0}, "on_each_pair's_order": {"agree": 0, "disagree": 0, "too_close_to_tell": 1}, "mean_difference": -0.145, "mean_absolute_difference_as_percent_of_the_mean_size": 36.3, "mean_absolute_difference_in_changes_between_members_as_percent_of_their_mean_size": 50.0}, "CCSD(T) on a cluster against r²SCAN+rVV10": {"on_each_member's_sign": {"agree": 1, "disagree": 1}, "on_each_pair's_order": {"agree": 0, "disagree": 1}, "mean_difference": 0.37, "mean_absolute_difference_as_percent_of_the_mean_size": 92.5, "mean_absolute_difference_in_changes_between_members_as_percent_of_their_mean_size": 366.7}, "RPBE against r²SCAN+rVV10": {"on_each_member's_sign": {"agree": 2, "disagree": 0}, "on_each_pair's_order": {"agree": 0, "disagree": 0, "too_close_to_tell": 1}, "mean_difference": 0.215, "mean_absolute_difference_as_percent_of_the_mean_size": 53.8, "mean_absolute_difference_in_changes_between_members_as_percent_of_their_mean_size": 116.7}, "ωB97M-V on a cluster against r²SCAN+rVV10": {"on_each_member's_sign": {"agree": 2, "disagree": 0}, "on_each_pair's_order": {"agree": 0, "disagree": 0, "too_close_to_tell": 1}, "mean_difference": 0.285, "mean_absolute_difference_as_percent_of_the_mean_size": 71.2, "mean_absolute_difference_in_changes_between_members_as_percent_of_their_mean_size": 116.7}}}, {"quantity": "the reaction energy, in eV", "methods_and_checks": ["Plane-wave PAW DFT on slabs in the DFT code, with no zero-point terms. A learned potential proposed the structures, r²SCAN+rVV10 converged them, and any other method is a single point on those. For five abstractions of H from silanes and germane by H or Br atoms in the gas, whose measured activation energies are 0.03 to 0.22 eV, r²SCAN+rVV10 and HSE06-D3(BJ) gave no barrier, and CCSD(T) on r²SCAN+rVV10's paths was 67% too low, so all missed our mark. The highest step of one atom's removal didn't predict the measured activation energies of eight whole etches of Si and SiO₂, and missed our mark. Three of those, all by halogens or their atoms, had a stage for which no path to a stable product was found, and the other five were off by 0.8 eV on average (about 80%). RPBE has no dispersion term, so can put a state that dispersion binds, as it does a large adsorbed molecule, far too high. The methods' agreement is therefore also counted without it. A value “on a cluster” is a hybrid's on the slab, corrected to the named method on a cluster that is cut from it, and so isn't independent of that hybrid's."], "members": [{"member": "0, (*O)₂SiF₂, bond to *O (a back bond)", "note": "Its own record lists a doubt. It's to the lowest product found, which is at another bond or site than the path. The path's own is -0.58 eV in r²SCAN+rVV10.", "r²SCAN+rVV10": -0.86, "CCSD(T) on a cluster": -0.69, "HSE06-D3(BJ)": -0.76, "rev-vdW-DF2": -1.06, "RPBE": -1.18, "ωB97M-V on a cluster": -0.76}, {"member": "1, (*O)SiF₃, bond to *O (a back bond)", "note": "Its own record lists a doubt.", "r²SCAN+rVV10": -0.72, "CCSD(T) on a cluster": -0.49, "HSE06-D3(BJ)": -0.54, "rev-vdW-DF2": -0.98, "RPBE": -1.21, "ωB97M-V on a cluster": -0.53}], "agreement": {"margin": 0.03, "all methods but CCSD(T) on a cluster and RPBE and ωB97M-V on a cluster": {"on_each_member's_sign": {"agree": 2, "disagree": 0}, "on_each_pair's_order": {"agree": 1, "disagree": 0}}, "all methods": {"on_each_member's_sign": {"agree": 2, "disagree": 0}, "on_each_pair's_order": {"agree": 0, "disagree": 0, "too_close_to_tell": 1}}, "HSE06-D3(BJ) against r²SCAN+rVV10": {"on_each_member's_sign": {"agree": 2, "disagree": 0}, "on_each_pair's_order": {"agree": 1, "disagree": 0}, "mean_difference": 0.14, "mean_absolute_difference_as_percent_of_the_mean_size": 17.7, "mean_absolute_difference_in_changes_between_members_as_percent_of_their_mean_size": 57.1}, "rev-vdW-DF2 against r²SCAN+rVV10": {"on_each_member's_sign": {"agree": 2, "disagree": 0}, "on_each_pair's_order": {"agree": 1, "disagree": 0}, "mean_difference": -0.23, "mean_absolute_difference_as_percent_of_the_mean_size": 29.1, "mean_absolute_difference_in_changes_between_members_as_percent_of_their_mean_size": 42.9}, "CCSD(T) on a cluster against r²SCAN+rVV10": {"on_each_member's_sign": {"agree": 2, "disagree": 0}, "on_each_pair's_order": {"agree": 1, "disagree": 0}, "mean_difference": 0.2, "mean_absolute_difference_as_percent_of_the_mean_size": 25.3, "mean_absolute_difference_in_changes_between_members_as_percent_of_their_mean_size": 42.9}, "RPBE against r²SCAN+rVV10": {"on_each_member's_sign": {"agree": 2, "disagree": 0}, "on_each_pair's_order": {"agree": 0, "disagree": 0, "too_close_to_tell": 1}, "mean_difference": -0.405, "mean_absolute_difference_as_percent_of_the_mean_size": 51.3, "mean_absolute_difference_in_changes_between_members_as_percent_of_their_mean_size": 121.4}, "ωB97M-V on a cluster against r²SCAN+rVV10": {"on_each_member's_sign": {"agree": 2, "disagree": 0}, "on_each_pair's_order": {"agree": 1, "disagree": 0}, "mean_difference": 0.145, "mean_absolute_difference_as_percent_of_the_mean_size": 18.4, "mean_absolute_difference_in_changes_between_members_as_percent_of_their_mean_size": 64.3}}}]}